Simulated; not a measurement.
{"formula": "C17H15ClO5", "space_group": "P-1", "property": "effective masses", "method": {"name": "r²SCAN+rVV10 without spin–orbit coupling or phonons, as the bare bands' conductivity masses, averaged over each edge's carriers at 300 K", "program": "The DFT code and BoltzTraP2 26.3.1"}, "notes": ["A carrier's mass is the harmonic mean over directions.", "The distance to the next band is the least at one k-point, among the states within 0.1 eV of the edge.", "A density-of-states mass gives the effective density of states at 300 K, and can lie under the conductivity mass where a band isn't parabolic.", "Values are capped at 50 mₑ. A heavier mass is only rough, and the interpolation's noise can make it far too light.", "Coordinates of k are in the reciprocal axes of the conventional cell.", "The remaining notes are on the crystal's structure and ground state.", "In a crystal of molecules, the gap in r²SCAN+rVV10 was typically 35 to 45% narrower than by G₀W₀ in our tests."], "structure": {"cell": {"a": 8.035, "b": 8.916, "c": 10.522, "alpha": 85.33, "beta": 75.86, "gamma": 82.36}, "sites": [["C", "2i", 0.021, 0.2086, 0.3982], ["C", "2i", 0.0338, 0.9899, 0.7228], ["C", "2i", 0.0881, 0.8919, 0.6208], ["C", "2i", 0.0976, 0.7365, 0.9644], ["C", "2i", 0.1289, 0.0119, 0.1927], ["C", "2i", 0.1882, 0.6818, 0.4227], ["C", "2i", 0.1836, 0.9147, 0.0797], ["C", "2i", 0.189, 0.2083, 0.3147], ["C", "2i", 0.175, 0.489, 0.7852], ["C", "2i", 0.1978, 0.5887, 0.998], ["C", "2i", 0.2418, 0.111, 0.2123], ["C", "2i", 0.2443, 0.4749, 0.8961], ["C", "2i", 0.2294, 0.384, 0.6888], ["C", "2i", 0.3671, 0.3521, 0.9103], ["C", "2i", 0.3543, 0.2652, 0.7055], ["C", "2i", 0.4225, 0.2461, 0.8158], ["C", "2i", 0.4595, 0.3033, 0.2743], ["H", "2i", 0.0252, 0.2835, 0.0544], ["H", "2i", 0.1193, 0.0671, 0.7378], ["H", "2i", 0.0772, 0.5813, 0.7727], ["H", "2i", 0.1729, 0.7896, 0.8753], ["H", "2i", 0.1921, 0.5966, 0.3535], ["H", "2i", 0.2099, 0.7911, 0.3704], ["H", "2i", 0.215, 0.8946, 0.5559], ["H", "2i", 0.1761, 0.3924, 0.603], ["H", "2i", 0.2869, 0.6484, 0.4785], ["H", "2i", 0.3683, 0.1107, 0.1457], ["H", "2i", 0.4217, 0.3419, 0.9952], ["H", "2i", 0.4687, 0.3428, 0.1722], ["H", "2i", 0.4836, 0.6195, 0.6781], ["H", "2i", 0.5165, 0.1507, 0.8278], ["H", "2i", 0.4727, 0.8112, 0.7211], ["O", "2i", 0.0195, 0.6894, 0.5085], ["O", "2i", 0.0551, 0.836, 0.0685], ["O", "2i", 0.2416, 0.5672, 0.1015], ["O", "2i", 0.2841, 0.3081, 0.3445], ["O", "2i", 0.324, 0.9058, 0.0026], ["Cl", "2i", 0.4287, 0.135, 0.5849]], "relaxed_in": "r²SCAN+rVV10", "starting_structure": "a measured one from the Crystallography Open Database"}, "values": {"electron_mass_mₑ": 5.3, "electron_masses_by_direction_mₑ": {"at 5° from a": 2.6, "at 10° from [011]": 5.3, "at 10° from [01−1]": "over 50"}, "electron_density_of_states_mass_mₑ": 6.1, "effective_density_of_conduction_states_at_300_K_per_cm3": 3.8e+20, "conduction_bottom_at": "zone-boundary point k = (0, 0.5, 0)", "distance_to_the_next_conduction_band_eV": 0.28, "hole_mass_mₑ": "over 50", "hole_masses_by_direction_mₑ": {"at 16° from the normal to the bc plane": 38, "at 14° from the normal to the ac plane": "over 50", "at 18° from [101]": "over 50"}, "hole_density_of_states_mass_mₑ": 16, "effective_density_of_valence_states_at_300_K_per_cm3": 1.6e+21, "valence_top_at": "zone-boundary point k = (0, 0.5, 0)", "distance_to_the_next_valence_band_eV": 0.0}, "ground_state": {"method": "r²SCAN+rVV10", "program": "dft", "energy_above_hull_meV_per_atom": 249, "magnetic_order": "none"}, "notes_on_the_results": {"notes": ["Electrons, whose edge lies at the zone-boundary point k = (0, 0.5, 0): 2.63 mₑ at 5° from a, 5.35 at 10° from [011] and 400 at 10° from [01−1], with a harmonic mean of 5.26. Their density-of-states mass, with all bands and valleys, is 6.07 mₑ. At the edge's own wavevector, the next band lies 0.50 eV higher. Among the states within 0.1 eV of the edge, that vertical distance falls to about 0.28 eV.", "Holes, whose edge lies at the zone-boundary point k = (0, 0.5, 0): 38.1 mₑ at 16° from the normal to the bc plane, 50 at 14° from the normal to the ac plane and 75 at 18° from [101], with a harmonic mean of 50. Their density-of-states mass, with all bands and valleys, is 15.7 mₑ. At the edge's own wavevector, the next band lies 0.07 eV lower. Among the states within 0.1 eV of the edge, that vertical distance falls to zero.", "The remaining notes are on the crystal's structure and ground state.", "Its volume ends 8% smaller than in the measured structure from which it began. The calculation leaves out thermal and zero-point expansion."], "on_the_method": {"known_error": "We have no test on crystals of molecules or on bands as narrow as its electrons' and holes', whose masses depend strongly on the functional, and whose real carriers often hop as small polarons."}}, "run_times": {"this_property": ["r²SCAN+rVV10 single point with band energies, 6 runs (76 atoms, 18 k-points): from 9 s (bands at 1 k-point) to 2.6 min (bands at 292 k-points) on 16 vCPUs, summing to 6.8 min.", "BoltzTraP2, band interpolation and Boltzmann transport (76 atoms, 4 bands, 366 irreducible k-points): 3 s on 4 vCPUs (Intel Xeon).", "Together these used 1.8 vCPU-hours."]}}